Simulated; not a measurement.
{"formula": "CsSnBO3", "space_group": "P2_13", "property": "refractive index and optical absorption", "method": {"name": "r²SCAN by independent particles, moved to HSE06's gap, without excitons, local fields, phonons or spin–orbit coupling", "program": "dft", "known_error": "In our tests on 54 crystals with direct gaps over 1.2 eV, it missed the refractive index measured below the gap by 3% on average, while Abbe numbers were about a quarter too high, and absorption near the edge was often only half the measured."}, "notes": ["Coordinates of k are in the reciprocal axes of the conventional cell.", "The remaining notes are on the crystal's structure and ground state.", "The gap in r²SCAN is typically 20 to 30% too narrow, by our tests."], "structure": {"cell": {"a": 7.98}, "sites": [["Cs", "4a", 0.3153, 0.3153, 0.3153], ["Sn", "4a", 0.7003, 0.7003, 0.7003], ["B", "4a", 0.0728, 0.0728, 0.0728], ["O", "12b", 0.0219, 0.7114, 0.4679]], "relaxed_in": "r²SCAN", "starting_structure": "a guess, made by putting other elements into another crystal's structure, and relaxing or resizing it with learned potentials"}, "values": {"refractive_index_at_long_wavelengths": 1.76, "electronic_permittivity": 3.1, "refractive_index_at_589_nm": 1.81, "abbe_number": 21, "onset_of_direct_absorption_at_1_per_μm_eV": 4.59, "onset_above_band_gap_eV": 0.21, "onset_of_direct_absorption_at_10_per_μm_eV": 4.62, "direct_absorption_at_589_nm_per_μm": 0, "efficiency_of_an_ideal_solar_cell_0.5_μm_thick_by_direct_absorption_percent": 0.0}, "ground_state": {"method": "r²SCAN", "program": "dft", "energy_above_hull_meV_per_atom": 0, "magnetic_order": "none"}, "notes_on_the_results": {"notes": ["Every transition is moved up by 0.61 eV, which makes the least direct gap 4.59 eV, as in HSE06. The band gap in HSE06 is 4.38 eV, and without phonons nothing is absorbed between the two.", "The transition across r²SCAN's least direct gap, at a point near k = (0.39, 0.39, 0.33), is allowed: its Kane energy 2|p|²/m is 1.05 eV, as a mean over polarisations. That is summed over the 2 transitions within about 0.03 eV of the lowest.", "Up to 12 eV, the mean ε₂, smoothed by 0.1 eV, has 6 peaks, of which the lowest in energy and the most prominent are 5.0 at 4.8 eV, 2.2 at 5.9 eV, 2.6 at 7.7 eV and 2.3 at 10.0 eV.", "The onsets share the error of HSE06's gap. In our tests on crystals other than halides to which it gave 4 to 6 eV, HSE06 missed 14 measured band gaps by 0.4 eV on average, nearly always too narrow, and 28 edges of absorption by as much, either way."]}, "run_times": {"this_property": ["HSE06 single point with band energies, 2 runs (24 atoms, 3×3×3 k-mesh): 39 s (bands at 1 k-point) and 1.7 min (bands at 5 k-points) on 16 vCPUs (Intel Xeon).", "r²SCAN single point with independent-particle optics (24 atoms, 32 k-points, 184 bands, k·p interpolation between the k-points): 64 s on 4 vCPUs (Intel Xeon).", "r²SCAN single point with independent-particle optics (24 atoms, 32 k-points, 1 k-point for the optics, 50 empty bands): 34 s on 4 vCPUs (Intel Xeon).", "Together these used 44 vCPU-minutes."]}}